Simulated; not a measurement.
{"formula": "SrCoSeO6", "space_group": "C2", "property": "effective masses", "method": {"name": "r²SCAN+U without spin–orbit coupling or phonons, as the bare bands' conductivity masses, averaged over each edge's carriers at 300 K", "program": "The DFT code and BoltzTraP2 26.3.1"}, "notes": ["A carrier's mass is the harmonic mean over directions.", "The distance to the next band is the least at one k-point, among the states within 0.1 eV of the edge.", "A density-of-states mass is that of one band with both spins which would hold as many carriers.", "The moments are held in their order, which a real crystal may have lost at 300 K. Another order, even of nearly the same energy, can halve or double a heavy mass.", "These masses can depend strongly on the U, and with the same U two codes differed by a quarter in one of our tests. Real carriers in such a crystal may hop as small polarons, which are left out.", "Coordinates of k are in the reciprocal axes of the conventional cell.", "The remaining notes are on the crystal's structure and ground state.", "The crystal's structure is within 0.1 Å of space group P312.", "In our tests on oxides, the gap in r²SCAN with a U missed measured ones by 0.5 eV on average, and was about as often too wide as too narrow.", "r²SCAN+U can choose the wrong magnetic order, or give one to a crystal that really has none.", "With a U, an order of the d orbitals can distort a crystal far more than it really does."], "caution": "Some of these results are doubtful; see the notes after them.", "values": {"electron_mass_mₑ": 9.8, "electron_masses_by_direction_mₑ": {"at 7° from the normal to the bc plane": 4.3, "at 7° from c": 19, "along b": 49}, "electron_density_of_states_mass_mₑ": 5.8, "effective_density_of_conduction_states_at_300_K_per_cm3": 3.5e+20, "conduction_bottom_at": "zone-boundary point k = (0, 1, 0)", "distance_to_the_next_conduction_band_of_its_spin_eV": 0.79, "distance_to_the_conduction_bottom_of_the_other_spin_eV": 0.32, "hole_mass_mₑ": 3.6, "hole_masses_by_direction_mₑ": {"at 16° from the normal to the bc plane": 2.3, "at 16° from c": 4.7, "along b": 5.4}, "hole_density_of_states_mass_mₑ": 2.1, "effective_density_of_valence_states_at_300_K_per_cm3": 7.7e+19, "valence_top_at": "zone-boundary point k = (0, 1, 0)", "distance_to_the_next_valence_band_of_its_spin_eV": 0.31, "distance_to_the_valence_top_of_the_other_spin_eV": 0.14}, "structure": {"cell": {"a": 4.886, "b": 8.361, "c": 5.428, "beta": 90.7}, "sites": [["Sr", "2a", 0, 0, 0], ["Co", "2b", 0, 0.3296, 0.5], ["Se", "2b", 0, 0.6683, 0.5], ["O", "4c", 0.1179, 0.5067, 0.689], ["O", "4c", 0.1824, 0.808, 0.6902], ["O", "4c", 0.1986, 0.1918, 0.6909]], "relaxed_in": "r²SCAN+U (U = 2.3 eV on Co)", "starting_structure": "a calculated one from the Alexandria database"}, "ground_state": {"method": "r²SCAN+U", "program": "dft", "energy_above_hull_meV_per_atom": 135, "magnetic_order": "ferromagnetic", "kind_of_order_is_decided_in_this_method": false}, "notes_on_the_results": {"notes": ["The gap of these bands, 1.61 eV, is well under HSE06's, 2.82, but HSE06 can overstate the gaps of such compounds, so either may be the nearer.", "The remaining notes are on the crystal's structure and ground state.", "The crystal's relaxation began in space group P312 with 9 atoms in the primitive cell, and didn't keep that symmetry.", "The magnetic order is undecided, since the lowest states are too close to rank with confidence.", "The gap depends on the order: in r²SCAN+U and on the same k-points, another state, with opposed spins and no net moment, has a gap that is 0.10 eV wider."], "on_the_method": {"known_error": "We have no test on magnets or on bands as narrow as its electrons' and holes', whose masses depend strongly on the functional and the U, and whose real carriers often hop as small polarons."}}, "run_times": {"this_property": ["r²SCAN+U single point with band energies, 4 runs (9 atoms, 384 k-points, spin-polarised): from 19 s (bands at 145 k-points) to 42 s (bands at 320 k-points) on 16 vCPUs (AMD EPYC), summing to 2.1 min.", "BoltzTraP2, band interpolation and Boltzmann transport (9 atoms, 6 bands, 384 irreducible k-points): 9 s on 4 vCPUs (AMD EPYC).", "Together these used 34 vCPU-minutes."]}}